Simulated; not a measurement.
{"step": "MoO2(acac)2* → MoO2(CH3C(O)CHC(CH2)O)(acac)* + H*", "covered_by": "O*, 13 in the cell, or 7.8 a nm²", "abbreviations": {"acac": "acetylacetonate, C5H7O2"}, "face": "Mo(321)", "about": "Part of a network of reactions for the thermal atomic layer deposition of Mo on itself. The slab was cut from the crystal at rev-vdW-DF2's lattice (a = 3.149 Å), and is 8.2 Å thick, with its lowest 45% of atoms held. It has narrow (110) terraces, between close-packed steps. In rev-vdW-DF2's tests of this slab with Cl, CO and an adatom, a finer k-mesh than the energies' moved an energy of adsorption by up to 0.02 eV (0.9%), a wider cell (where the site was the same) by 0.010 eV (0.5%), and more held layers by 0.007 eV (0.4%), where the percentages are of those energies' mean size.", "method": "Plane-wave PAW DFT in our DFT code. rev-vdW-DF2 made the structures and vibrations, from starts that learned potentials proposed, and r²SCAN+rVV10, optB88-vdW and RPBE are single points on those structures. optB88-vdW is close kin to rev-vdW-DF2, so their agreement shows little. RPBE has no dispersion, so it binds large fragments too weakly, to the slab and to each other. A star marks what is adsorbed. Energies are electronic, with no zero-point energy unless they say so. PET-MAD ran with D3 dispersion. The slab is Mo99, with its lowest 45 atoms held, in a cell of 1.67 nm² by 27.5 Å, with a dipole correction. Its k-mesh is 2×2 shifted for structures and 2×2 shifted for energies, which are extrapolated from a Gaussian smearing of 0.2 eV. Each energy had a search for lower electronic states. rev-vdW-DF2's also tested for a magnet, and the other methods have spin only where it found one. In a bond or a structure the slab's atoms are marked (s) and the layer's (l), and z is from the slab's highest atom under the layer alone. Atoms count as bonded within 1.22 times the sum of their covalent radii plus 0.1 Å, and hollows of different stacking aren't told apart. Wavenumbers are with the slab held still, so by the reduced mass the stretch of a bond to one of its atoms is too low, by up to about half where that atom is much the lighter. The layer is held still too, so the stretch of a heavy atom's bond to one of its light atoms can be several times too low. The layer's copies are spectators, and whatever the equation names is added to them. Every structure has that same count, which stay whole on the slab but are arranged anew, and its energy is taken against the layer alone, as its own search arranged it, which needn't be the lowest way. What is added can squeeze the spectators into the rest of a small cell, which can cost more than on a wide face at this coverage. Only a metal atom that is added, bare or in a complex, may bond to spectators, and not if one of its ligands is their like. Any other bond to one counts as another species, and so as another step. Whether such a layer would form, or last at a process's temperature, isn't tested here. Each reactant and product is at its lowest found, in a cell of its own with the whole layer. But MoO2(acac)2* was sought by landing the free molecule, so a lower form may lie behind a barrier. A path may pass through such a form, and the values still count from the given one.", "the_layer_alone_in_rev-vdW-DF2": {"copies_by_their_bonds": {"O to 3 Mo": 13}}, "search": "The learned potential PET-MAD began 18 scans and 40 guesses with the bonds half made, tried tops in 64 further arrangements of the spectators, and refined the lowest. A further search put DFT's top on the clean face among the spectators. DFT tried only the lowest few paths, and a lower one may exist. Moves between sites, of the spectators too, are taken to be faster than the step.", "known_errors": ["Against 15 barriers of small molecules on Ru, Rh, Ir and NiAl, derived from measurements (three are those of functionals that match molecular beams, one of them RPBE), the mean absolute error was 0.41 eV (46% of the mean size) in rev-vdW-DF2, 0.50 (55%) in r²SCAN+rVV10, 0.35 (39%) in optB88-vdW and 0.16 (18%) in RPBE. On average rev-vdW-DF2 put the 7 from the gas 0.56 eV (77%) too low, the 5 splittings on the surface 0.29 eV (31%) too low and the 3 recombinations 0.28 eV (22%) too high. In rev-vdW-DF2, 29 differences between them of over 0.2 eV (0.87 on average) were 58% off, and 86% had the right sign. So rev-vdW-DF2 missed our pass mark (0.2 eV and 25%, with differences under 50% off and 85% right in sign). RPBE met it. Trends between faces are barely tested. No measured case had a halogen, a precursor or a large ligand, or was on Mo or a silicide.", "In all 26 whole reactions that were checked against tabulated enthalpies (of metal halides, carbonyls and RuO₄), all four methods put the way from the gaseous precursor to the film too far uphill, by a mean 1.6 to 1.9 eV a molecule (47% to 57% of the mean size). Their spread doesn't show this error, and how it's shared among the steps is unknown.", "That check is of clean faces. Among spectators only two values were checked, water's binding among O on Ru and CO's barrier to burning among O on Rh (with 0.44 of a layer, against the measured 0.5), and the mean absolute error was 0.18 eV (20% of the mean size) in rev-vdW-DF2, 0.33 (37%) in r²SCAN+rVV10, 0.18 (21%) in optB88-vdW and 0.27 (30%) in RPBE. These are too few for a pass.", "A lower arrangement may exist. A fragment that is no step's reactant has seldom had such a start.", "Of 161 random states and tops on covered faces, a search twice as long from another seed found one lower by over 0.1 eV for 29 (18%), by 1.12 eV at most, and only a higher one for 25. It found one for 1 of the 2 that had none.", "In 14 random cases with no spin in the narrower cells, VASP's r²SCAN+rVV10 gave the saddles' heights over their two ends within 0.008 eV of this program's on average (1.0% of their mean size), and 0.04 eV at worst."], "outcome": "The top is a saddle that was converged on DFT's forces, with a negative curvature along its mode. DFT relaxations from its two sides gave the structures before and after it. Those could stop at 0.05 eV/Å, so either may be a shelf and no true minimum.", "top_above_the_reactants_eV": {"covered": {"rev-vdW-DF2": 0.37, "r²SCAN+rVV10": 0.49, "optB88-vdW": 0.72, "RPBE": 1.5, "range": "1.13 eV, 147% of their mean size (0.35 eV without RPBE)"}, "clean": {"rev-vdW-DF2": 0.59, "r²SCAN+rVV10": 0.5, "optB88-vdW": 0.62, "RPBE": 0.42}}, "top_above_the_free_molecule_eV": {"covered": {"rev-vdW-DF2": -3.19, "r²SCAN+rVV10": -3.85, "optB88-vdW": -3.13, "RPBE": 0.67, "range": "4.52 eV, 167% of their mean size (0.72 eV without RPBE)", "signs": "differ, but only by RPBE's"}, "clean": {"rev-vdW-DF2": -6.58, "r²SCAN+rVV10": -7.5, "optB88-vdW": -6.35, "RPBE": -3.12}}, "rise_of_the_top_from_the_clean_face_eV": {"rev-vdW-DF2": 3.4, "r²SCAN+rVV10": 3.65, "optB88-vdW": 3.22, "RPBE": 3.8, "range": "0.58 eV, 16% of their mean size (0.43 eV without RPBE)", "signs": "agree"}, "entrance": "PET-MAD pressed the molecule through the layer onto the slab and lifted it off in several ways, and DFT relaxed only the highest point of the lowest one or two, with the height of its centre held and springs that keep its bonds from stretching far, which can raise it. A point whose layer then moved by over 0.8 Å is passed over, so the easiest way in may be lower. It lay 2.5 Å from the slab, and at -0.58 eV against the free molecule in rev-vdW-DF2. So no clear barrier over the gas was seen, but the potential may hide one further in.", "rates": {"about": "By transition-state theory, at kT/h over the highest in free energy of the top and the two sides, with no tunnelling, diffusion or count of equivalent paths. Where two fragments meet, a constant is per site, and is to be multiplied by both coverages. The adsorbate's atoms vibrate harmonically on a rigid slab, with imaginary modes and those under 50 cm⁻¹ raised to that, which understates the entropy of what is loosely bound. They leave out the layer's own vibrations and the entropy of its arrangements. The products apart have no energy here, so no rise to them is counted.", "°C": [200, 300, 400], "forward": {"rev-vdW-DF2_zero_point_change_to_the_top_eV": -0.13, "rev-vdW-DF2_prefactor_over_the_top_at_300_°C_per_s": "6.9e+10", "log10_rate_constant_per_s": {"rev-vdW-DF2": [8.4, 8.8, 9.1], "r²SCAN+rVV10": [7.0, 7.7, 8.2], "optB88-vdW": [4.6, 5.6, 6.4], "RPBE": [-3.8, -1.2, 0.6], "range": [12.2, 10.0, 8.5], "range_without_RPBE": [3.8, 3.2, 2.7]}}, "from_the_gas": {"about": "Of an ideal gas that is trapped at every collision, and then either leaves or takes this step, on 15 sites a nm². It assumes a free way to where the path begins, which may be a ready hole in the layer, so the real chance may be orders of magnitude lower.", "collisions_per_site_and_s_at_10_Pa": [4500.0, 4100.0, 3700.0], "log10_chance_per_collision_if_the_way_in_is_free": {"rev-vdW-DF2": [0.0, 0.0, 0.0], "r²SCAN+rVV10": [0.0, 0.0, 0.0], "optB88-vdW": [0.0, 0.0, 0.0], "RPBE": [-16.1, -15.0, -14.1], "range": [16.1, 15.0, 14.1], "range_without_RPBE": [0.0, 0.0, 0.0]}}}, "in_rev-vdW-DF2": {"apart": {"MoO2(acac)2*": "O to 2 Mo; O to 3 Mo"}, "along_the_path": {"before": {"eV_against_the_top_on_the_structures_mesh": -0.3, "parting_C2–H4_Å": 1.13, "bonded": "Mo to 3 Mo; O to 1 Mo (×2); C to 1 Mo (×2); O to 3 Mo; O to 2 Mo"}, "top": {"eV_against_the_top_on_the_structures_mesh": 0.0, "parting_C2–H4_Å": 1.51, "bonded": "Mo to 3 Mo; C to 1 Mo (×4); H to 1 Mo; O to 1 Mo (×2); O to 3 Mo; O to 2 Mo"}, "after": {"eV_against_the_top_on_the_structures_mesh": -0.41, "parting_C2–H4_Å": 2.26, "bonded": "Mo to 3 Mo; C to 1 Mo (×3); H to 3 Mo; O to 1 Mo (×2); O to 3 Mo; O to 2 Mo"}}, "at_the_top": {"bonds_to_the_slab_Å": {"Mo1–Mo(s)": [2.6, 2.81, 2.81], "C2–Mo(s)": [2.43], "H4–Mo(s)": [1.8], "C6–Mo(s)": [2.62], "O7–Mo(s)": [2.21], "C8–Mo(s)": [2.45], "C10–Mo(s)": [2.33], "O15–Mo(s)": [2.13], "O30–Mo(s)": [2.06, 2.08, 2.18], "O31–Mo(s)": [1.94, 2.09]}, "own_bonds_Å": {"C2–C6": 1.44, "Mo1–O7": 2.11, "C6–O7": 1.35, "C6–C8": 1.44, "C8–C10": 1.41, "C10–C11": 1.5, "Mo1–O15": 2.09, "C10–O15": 1.37, "C16–C20": 1.5, "Mo1–O21": 2.06, "C20–O21": 1.29, "C20–C22": 1.4, "C22–C24": 1.4, "C24–C25": 1.5, "Mo1–O29": 2.09, "C24–O29": 1.29, "Mo1–O30": 2.07, "Mo1–O31": 2.1}, "bader_charge_e": -2.17, "bader_charges_e": {"Mo1": 1.79, "C2": -0.14, "C6": 0.48, "O7": -1.11, "C8": -0.13, "C10": 0.42, "C11": 0.04, "O15": -1.09, "C16": 0.01, "C20": 0.73, "O21": -1.11, "C22": -0.03, "C24": 0.74, "C25": 0.02, "O29": -1.12, "O30": -1.07, "O31": -1.01}, "work_function_eV": {"the_layer_alone": 4.84, "with_it": 3.97}, "wavenumbers_cm-1": "958i 28 55 64 92 97 109 114 134 139 158 169 175 185 202 220 233 241 251 270 277 296 300 301 329 361 404 414 422 437 441 465 472 488 501 508 513 534 537 569 585 644 654 654 774 816 868 894 898 934 940 998 1000 1003 1007 1015 1019 1066 1081 1115 1171 1234 1272 1283 1303 1340 1347 1350 1355 1389 1410 1415 1420 1422 1426 1431 1483 1515 1520 1679 2924 2938 2951 2996 3001 3007 3008 3017 3041 3046 3053 3098 3122", "to_the_nearest_spectators_Å": ["H3–O(l) 2.19", "H4–O(l) 2.28", "H17–O(l) 2.31"], "structure_Å": "Mo1 0.00 0.00 1.61; C2 -3.35 -2.95 1.54; H3 -2.62 -3.75 1.71; H4 -4.01 -3.64 0.37; H5 -4.27 -3.04 2.12; C6 -2.75 -1.63 1.58; O7 -1.41 -1.56 1.43; C8 -3.50 -0.48 2.01; H9 -4.51 -0.67 2.39; C10 -3.03 0.84 2.13; C11 -3.79 1.90 2.87; H12 -3.55 2.89 2.47; H13 -4.87 1.74 2.79; H14 -3.51 1.88 3.94; O15 -1.72 1.15 1.91; C16 4.13 0.03 3.02; H17 4.49 0.62 2.16; H18 4.63 0.37 3.93; H19 4.39 -1.02 2.82; C20 2.64 0.16 3.13; O21 1.98 -0.28 2.11; C22 2.05 0.66 4.29; H23 2.71 1.00 5.09; C24 0.68 0.57 4.55; C25 0.13 0.89 5.91; H26 0.91 1.15 6.63; H27 -0.57 1.74 5.81; H28 -0.45 0.04 6.28; O29 -0.19 0.20 3.68; O30 0.63 -1.38 0.20; O31 0.51 2.03 1.48; Mo(s) -1.21 -1.03 -0.70; Mo(s) 1.26 0.25 -0.89; Mo(s) -0.98 1.83 0.04; Mo(s) -3.52 -2.38 -0.81; Mo(s) -3.44 0.67 -0.16; Mo(s) 0.85 -2.66 -1.55; Mo(s) 1.39 3.07 0.09; O(l) -1.04 -4.51 0.41; O(l) -3.45 -5.85 0.46; O(l) 5.28 1.21 0.08"}}, "notes": ["MoO2(acac)2* is bound differently on the clean face (Mo to 6 Mo; O to 2 Mo (×3); C to 1 Mo; C to 3 Mo; H to 1 Mo; C to 2 Mo; O to 3 Mo), so the two faces' values are of unlike states.", "The two faces' tops are bound in unlike ways, so their difference includes a change of path."], "doubts": ["Some of these results are doubtful; see the notes after them."], "notes_on_the_results": {"doubts": ["In rev-vdW-DF2 1 of 5 starts of MoO2(acac)2* on the clean face didn't stay as they were. The lowest of those became MoO(acac)2* + O*, 1.25 eV above the given state, which may be short-lived."]}, "run_times": ["a search for a fragment's layers with the learned potential PET-MAD (139 atoms): 3,742 s on 16 vCPUs (AMD EPYC).", "anneals by molecular dynamics, and relaxations with a learned potential, and not DFT (112 atoms): 107 s on one shared H100.", "relaxations with a learned potential, and not DFT (112 atoms): 1 s on one shared H100.", "rev-vdW-DF2 relaxation of a slab in our DFT code, 4 runs (112 atoms): 113 to 196 s each on 16 vCPUs (AMD EPYC).", "rev-vdW-DF2 single point on a slab in our DFT code, with a search for lower electronic states, 4 runs (112 to 143 atoms): 52 to 2,911 s each on 16 vCPUs (AMD EPYC, Intel Xeon).", "a search for a fragment's poses with the learned potential PET-MAD (130 atoms): 2,681 s on 16 vCPUs (Intel Xeon).", "a search for a step's saddles with the learned potential PET-MAD, 3 runs (130 to 143 atoms): 981 to 1,480 s each on 16 vCPUs (AMD EPYC).", "a search for a fragment's poses among spectators with the learned potential PET-MAD (143 atoms): 2,840 s on 16 vCPUs (Intel Xeon).", "rev-vdW-DF2 search for a saddle and its ends in our DFT code, with the learned potential PET-MAD choosing the steps (143 atoms): 2,796 s on 16 vCPUs (Intel Xeon).", "r²SCAN+rVV10 single point on a slab in our DFT code, with a search for lower electronic states, 2 runs (112 to 143 atoms): 417 to 738 s each on 16 vCPUs (Intel Xeon).", "optB88-vdW single point on a slab in our DFT code, with a search for lower electronic states, 2 runs (112 to 143 atoms): 108 to 109 s each on 16 vCPUs (Intel Xeon).", "RPBE single point on a slab in our DFT code, with a search for lower electronic states, 2 runs (112 to 143 atoms): 57 to 122 s each on 16 vCPUs (AMD EPYC).", "rev-vdW-DF2 force constants of an adsorbate by finite differences in our DFT code, 6 runs (143 atoms): 1,376 to 4,418 s each on 16 vCPUs (AMD EPYC, Intel Xeon)."]}